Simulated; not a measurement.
{"formula": "AlSb", "space_group": "F-43m", "property": "the optical frequencies, with the atoms that move in each", "method": {"name": "lattice dynamics at Γ, starting from the crystal as relaxed in BEEF-vdW", "program": "VASP 6.6.1", "run_in": "BEEF-vdW", "as_run": ["VASP calculated the vibrations at Γ from displacements in BEEF-vdW, for the relaxed crystal."], "in_general": "The harmonic frequencies at the zone centre of the primitive cell are calculated in the ground state's own method and magnetic order, for a metal or an insulator. They leave out the longitudinal shift, anharmonicity and the rest of the zone, so they can't show that a crystal is stable. Against 15 or more crystals' measurements, r²SCAN's and HSE06's highest frequency was typically 2 or 3% off, more if soft. Our DFT code gives the force constants, or VASP the forces on displaced atoms, from which our own scripts take them. The scripts impose the crystal's symmetry and the acoustic sum rule, and find the modes."}, "notes": ["VASP calculated the vibrations at Γ from displacements in BEEF-vdW, for the relaxed crystal."], "values": {"lowest_optical_vibration_at_Γ_in_cm⁻¹": 303, "highest_vibration_at_Γ_without_the_longitudinal_shift_in_cm⁻¹": 303}, "structure": {"cell": {"a": 6.256}, "sites": [["Al", "4a", 0, 0, 0], ["Sb", "4c", 0.25, 0.25, 0.25]], "relaxed_in": "BEEF-vdW", "starting_structure": "a measured one from the Crystallography Open Database"}, "notes_on_the_results": {"notes": ["Optical vibrations at Γ in cm⁻¹: 303 (×3). Its kinetic energy is 82% Al and 18% Sb. In a polar crystal these are the transverse frequencies.", "Each element's frequency in cm⁻¹, if one of its atoms moved in every primitive cell, all in step, with the other atoms held, as a root mean square over sites and directions: Al 274 and Sb 129. The root mean square of all the frequencies at Γ, with the three acoustic ones as zero, is 214 cm⁻¹."]}, "run_times": {"this_calculation": ["VASP, BEEF-vdW forces in one displaced cell for Γ phonons, 2 runs (2 atoms, 7×7×7 k-mesh): 25 to 28 s each on 16 vCPUs."]}}